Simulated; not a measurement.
{"property": "the formation energy and dipole of a step, from a vicinal face", "crystal": "RuAl, in the B2 structure", "terrace": "(110)", "step": "the step along [1-11]", "vicinal_face": "(5 4 -1)", "PBEsol_sizes_ang": {"terraces' width": 10.94, "step's period": 5.16, "step's height": 2.11}, "series": ["The step along [1-11] on RuAl(110), by the terraces' width", "The step along [1-11] between (110) terraces, on the (5 4 -1) faces of B2 crystals, by the crystal"], "method": "Plane-wave PAW DFT in VASP 6.6.1, in r²SCAN+rVV10, PBEsol, RPBE and LDA, with the datasets Al and Ru (made for PBE), a cutoff of 400 eV and 0.3 eV of first-order Methfessel–Paxton smearing, from which the energies are extrapolated to none. In rVV10, b is 11.95. PBEsol relaxed the atoms, keeping their symmetry, until no force passed 0.009 eV/Å, with rough real-space projectors and 16 k-points in the whole zone. Each method's energy is a single point on that structure, stretched to the method's own bulk lattice, on 70 k-points in PBEsol and as dense a mesh in the others. Each slab's energy includes a small correction for the truncation of its Ewald sum. The runs have no spin. There is no spin–orbit, zero-point or thermal term. No reconstruction was tried, though some real faces and edges have one.", "definitions": "A vicinal face is a regular staircase of terraces and steps, each one layer high. The step's energy is the face's energy less that of its terraces, for each period or length of step, so it includes the steps' interaction at this spacing. The terraces' part is read from a straight line through the energies of relaxed flat slabs of 4 to 12 layers, whose single points have 874 k-points, at as many Ru atoms for the area projected on the terrace. That fit, and the mean that gives the terrace's work function, weight the thicker slabs more. No edge with partly filled rows or swapped atoms was tried. The dipole is the fall in the work function from the flat terrace's, times the face's area for each period of step and the vacuum's permittivity, and is positive with its positive end outward. Each slab was cut from the bulk crystal with a centre of inversion, so that its two faces are alike, and no atom is held. Lengths are in Å, and atoms are listed from the outermost in. Neighbours are those within 3.09 Å as cut. An atom's move and the mean change in its distances to them are from the slab as cut. Its d centre is the mean energy of its filled d states, relative to the Fermi level.", "known_errors": "This method missed our check against 13 measured step energies, some of which are free energies at high temperature. r²SCAN+rVV10's median error was 17% (PBEsol 11%, LDA 14%, RPBE 41%), within our mark of 20%, but only 61% of clearly different pairs came in the right order, where we asked for 80%. Its eight values on Cu, Ag, Pt and Pb were all within 20%, and two on TiN(100) within 31%. On Nb(110) it was five times the measured value, whose surface probably held oxygen. Its dipoles were 28% under the measured one on Cu(111), and 76% under on Pt(111). In PBEsol tests, steps' energies on Cu(111), Cu(100), Ru(0001), Mo(110) and Ir(111) stayed within ±1.5% in slabs 16 to 24 Å thick. Al's were up to 17% higher at 18 Å than at 24 Å with a denser k-mesh and wider smearing, and their dipoles were up to 3.5 times as large, or of the other sign. From 24 to 36 Å, four of Al's then stayed within ±3%, though their dipoles still moved by 10 to 28%. One on Ir(110) varied by ±9% from 18 to 30 Å, one on Pb(100) by ±10% from 18 to 24 Å, and one on Pb(111) by ±13% from 18 to 36 Å. On wide terraces of Cu and Ag, a k-mesh 1.7 times as dense each way moved them by 1 to 3%. Relaxing in each method moved those on Cu, Ru, Mo and TiN(100) by at most 0.5%. None of 13 steps found a lower structure when shaken in a cell twice as long.", "step_energy_meV_per_period": {"r²SCAN+rVV10": 864, "PBEsol": 819, "RPBE": 722, "LDA": 830}, "step_energy_meV_per_ang": {"r²SCAN+rVV10": 167.4, "PBEsol": 158.8, "RPBE": 138.1, "LDA": 161.9}, "agreement": "The methods agree on its sign, and their range is 18% of their mean.", "changes_in_PBEsol's_energy_per_period_in_numerical_checks": {"a slab about 13 Å thick in place of 18": "+34 meV (4%)", "a k-mesh about 1.25 times as coarse each way": "-2 meV (0%)", "the two flat slabs of the nearest thicknesses in place of the line through all": "-4 meV (0%)"}, "trial_with_spin": "In r²SCAN+rVV10, on the relaxation's k-mesh and begun with 1 μB on each transition-metal atom, the thinner slab kept up to 0.82 μB on an atom, and changed in energy by -27 meV for each period of step, with its terrace and all that lies beneath.", "vicinal_face's_surface_energy_J_per_m2": {"r²SCAN+rVV10": 2.902, "PBEsol": 2.712, "RPBE": 2.223, "LDA": 2.819}, "vicinal_face's_work_function_eV": {"r²SCAN+rVV10": 4.77, "PBEsol": 4.74, "RPBE": 4.52, "LDA": 4.93}, "step_dipole_debye_per_period": {"r²SCAN+rVV10": 0.092, "PBEsol": 0.089, "RPBE": 0.081, "LDA": 0.087}, "change_in_PBEsol's_dipole_on_the_thinner_slab": "+0.004 debye (5%)", "in_PBEsol": {"missing_neighbours_per_period_beyond_the_terraces'": 4.0, "fall_in_the_step's_energy_by_relaxation_meV_per_period": 190, "slab": {"face": "(5 4 -1)", "atoms": {"Ru": 38, "Al": 38}, "thickness_in_the_terrace's_layers": 8.4, "cell_ang": [[5.157, 0.0, 0.0], [0.0, 11.141, 0.0], [0.0, 0.0, 29.0]], "upper_face's_atoms_that_lack_neighbours": ["Al at 1.88 10.69 22.92; 8 neighbours; moved by +0.16 -0.05 -0.08; bonds -1.3%", "Ru at 4.44 10.64 22.83; 8 neighbours; moved by +0.14 -0.10 -0.17; bonds -2.7%; d centre -1.84 eV", "Al at 3.36 8.31 22.49; 10 neighbours; moved by -0.08 -0.05 -0.05; bonds -0.6%", "Ru at 0.79 8.40 22.49; 10 neighbours; moved by -0.07 +0.04 -0.05; bonds -0.8%; d centre -1.94 eV", "Al at -0.01 5.99 22.09; 10 neighbours; moved by -0.01 +0.02 +0.01; bonds +0.1%", "Ru at 2.56 5.95 22.05; 10 neighbours; moved by -0.02 -0.02 -0.03; bonds -0.2%; d centre -1.83 eV", "Al at 1.72 3.56 21.63; 10 neighbours; moved by +0.00 -0.02 +0.01; bonds -0.1%", "Ru at 4.31 3.61 21.60; 10 neighbours; moved by +0.01 +0.03 -0.02; bonds -0.6%; d centre -1.82 eV", "Ru at 0.75 1.19 21.30; 12 neighbours; moved by -0.11 +0.00 +0.14; bonds +0.6%; d centre -2.12 eV", "Al at 3.36 1.23 21.19; 12 neighbours; moved by -0.08 +0.04 +0.03; bonds +0.0%"]}}, "terrace's_surface_energy_J_per_m2": {"r²SCAN+rVV10": 2.71, "PBEsol": 2.529, "RPBE": 2.064, "LDA": 2.632}, "terrace's_work_function_eV": {"r²SCAN+rVV10": 4.83, "PBEsol": 4.8, "RPBE": 4.58, "LDA": 4.99}, "bulk_lattices_ang": {"r²SCAN+rVV10": {"a": 2.981}, "PBEsol": {"a": 2.978}, "RPBE": {"a": 3.02}, "LDA": {"a": 2.961}}, "doubts": ["Some of these results are doubtful; see the notes after them."], "notes_on_the_results": {"doubts": ["In r²SCAN+rVV10, spin lowers the thinner slab by 27 meV for each period of step, so that method's values, which are without spin, aren't of its lowest state. The other methods weren't tried with spin."]}, "run_times": ["r²SCAN+rVV10 fit of a bulk lattice, in VASP (2 atoms): 163 s on 16 vCPUs (AMD EPYC).", "PBEsol fit of a bulk lattice, in VASP (2 atoms): 38 s on 16 vCPUs (AMD EPYC).", "RPBE fit of a bulk lattice, in VASP (2 atoms): 39 s on 16 vCPUs (Intel Xeon).", "LDA fit of a bulk lattice, in VASP (2 atoms): 45 s on 16 vCPUs (AMD EPYC).", "PBEsol relaxation of a slab, in VASP, 2 runs (56 to 76 atoms): 1,100 to 1,165 s each on 32 vCPUs (AMD EPYC).", "r²SCAN+rVV10 single point of a slab, in VASP, 3 runs (56 to 76 atoms): 352 to 6,871 s each on 32 vCPUs (AMD EPYC, Intel Xeon).", "PBEsol relaxation of a slab, in VASP, 9 runs (8 to 24 atoms): 111 to 1,452 s each on 16 vCPUs (AMD EPYC, Intel Xeon).", "r²SCAN+rVV10 single point of a slab, in VASP, 13 runs (8 to 24 atoms): 397 to 4,839 s each on 16 vCPUs (AMD EPYC, Intel Xeon).", "PBEsol single point of a slab, in VASP, 3 runs (56 to 76 atoms): 1,295 to 3,459 s each on 32 vCPUs (AMD EPYC, Intel Xeon).", "PBEsol single point of a slab, in VASP, 9 runs (8 to 24 atoms): 144 to 1,355 s each on 16 vCPUs (AMD EPYC, Intel Xeon).", "RPBE single point of a slab, in VASP (76 atoms): 3,009 s on 32 vCPUs (AMD EPYC).", "RPBE single point of a slab, in VASP, 9 runs (8 to 24 atoms): 93 to 2,835 s each on 16 vCPUs (AMD EPYC, Intel Xeon).", "LDA single point of a slab, in VASP (76 atoms): 3,123 s on 32 vCPUs (AMD EPYC).", "LDA single point of a slab, in VASP, 9 runs (8 to 24 atoms): 147 to 1,608 s each on 16 vCPUs (AMD EPYC, Intel Xeon)."]}